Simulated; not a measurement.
{"formula": "Ti2V3Si4", "space_group": "P2_1/c", "property": "plasma frequency and Fermi velocity", "method": {"name": "r²SCAN", "program": "The DFT code and BoltzTraP2 26.3.1", "known_error": "In our tests on 28 metals, its plasma frequencies missed the measured ones by 13% in the median and were mostly too high, most of all in the magnets Fe and FeSn, at 1.7 and 2.6 times the measured."}, "notes": ["BoltzTraP2 interpolated the bands from 1760 irreducible k-points. The sums over the Fermi surface are at 300 K, without spin–orbit coupling. The plasma frequency is Drude's, unscreened. All electrons are taken to have one mean free path λ, which isn't calculated. Correlations that make electrons heavier are left out."], "values": {"plasma_frequency_eV": 2.74, "rms_fermi_velocity_1e5_m_per_s": 2.99, "resistivity_times_mean_free_path_1e-16_ohm_m2": 20.6, "lowest_plasma_frequency_eV": 2.49, "highest_plasma_frequency_eV": 2.98, "resistivity_times_mean_free_path_along_best_axis_1e-16_ohm_m2": 17.9, "resistivity_times_mean_free_path_along_worst_axis_1e-16_ohm_m2": 24.0}, "structure": {"cell": {"a": 6.443, "b": 6.435, "c": 6.318, "beta": 109.73}, "sites": [["Ti", "4e", 0.3122, 0.1699, 0.4418], ["V", "2a", 0, 0, 0], ["V", "4e", 0.2472, 0.6762, 0.2541], ["Si", "4e", 0.0103, 0.1293, 0.6332], ["Si", "4e", 0.4233, 0.5358, 0.6468]], "relaxed_in": "r²SCAN", "starting_structure": "a calculated one from the Alexandria database"}, "ground_state": {"method": "r²SCAN", "program": "dft", "energy_above_hull_meV_per_atom": 0, "magnetic_order": "none"}, "notes_on_the_results": {"notes": ["The plasma frequency is 2.98 eV along b, 2.73 at 8° from [10−1] and 2.49 at 7° from [101], with a root mean square of 2.74. On their own k-mesh, these sums have 0.44 states per eV and atom at the Fermi level.", "The resistivity times λ is 17.9 × 10⁻¹⁶ Ω m² along b, 20.6 along [10−1] and 24.0 at 2° from [101], with a harmonic mean of 20.6."]}, "run_times": {"this_property": ["r²SCAN single point with band energies, 8 runs (18 atoms, 180 k-points): from 15 s (bands at 102 k-points) to 56 s (bands at 880 k-points) on 16 vCPUs (AMD EPYC), summing to 4.9 min.", "BoltzTraP2, band interpolation and Boltzmann transport, 4 runs (18 atoms, 8 bands): from 3 s (102 irreducible k-points) to 14 s (1,760 irreducible k-points) on 4 vCPUs (AMD EPYC), summing to 25 s.", "Together these used 80 vCPU-minutes."]}}